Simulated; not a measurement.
{"formula": "ZrTi2Te4", "space_group": "C2/m", "property": "Bader charges", "method": {"name": "r²SCAN+rVV10, with Bader's analysis of the density", "program": "our DFT code", "known_error": "In our tests on over 100 crystals, our DFT code's and VASP's mean charges of an element differed by 0.01 e in the median, and by about 0.3 e at most, in perchlorates, where our DFT code's match a calculation with all the electrons."}, "notes": ["A Bader charge is not an oxidation state: in a salt it's usually smaller, and in an alloy it also counts how the atoms share the space.", "Our own script averages the atoms' charges, and gives any maximum of the density on a bond between two like atoms of a non-metal or metalloid to those atoms.", "Electrons between the atoms, as in an electride, count as an atom's unless the density has a maximum there.", "The values leave out spin–orbit coupling.", "The remaining notes are on the crystal's structure and ground state.", "r²SCAN+rVV10 can give a metal moments that are too large, or that the real one lacks, and can choose the wrong order."], "structure": {"cell": {"a": 14.716, "b": 3.922, "c": 7.135, "beta": 119}, "sites": [["Zr", "2a", 0, 0, 0], ["Ti", "4i", 0.2458, 0, 0.2934], ["Te", "4i", 0.1136, 0, 0.4624], ["Te", "4i", 0.3611, 0, 0.0367]], "relaxed_in": "r²SCAN+rVV10", "starting_structure": "a calculated one from the Alexandria database"}, "values": {"mean_charges_e": {"Zr": 1.49, "Ti": 1.33, "Te": -1.04}, "mean_basin_volumes_Å3": {"Zr": 15.9, "Ti": 12.0, "Te": 35.0}}, "ground_state": {"method": "r²SCAN+rVV10", "program": "our DFT code", "energy_above_hull_meV_per_atom": 21, "magnetic_order": "ferromagnetic"}, "run_times": {"this_property": ["Our DFT code, r²SCAN+rVV10 single point with Bader charges (7 atoms, 640 k-points, spin-polarised): 56 s on 16 vCPUs (AMD EPYC)."]}}